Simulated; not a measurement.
{"material": "amorphous SiO₂/largely crystalline HfO₂ with an oxide layer of 75% Gd and 25% Ra", "family": "dipole layers between amorphous silica and largely crystalline hafnia", "design": {"dopant": "Gd", "codopant": "Ra", "share": 25}, "added_cations_1e14_per_cm2": {"Gd": 5.44, "Ra": 1.81}, "method": "Learned potentials made this structure. NEP89 quenched the two films, and PET-MAD relaxed them, and then, with every mass set to 25 u, melted the middle of the stack at 5000 K, held it at 3200 K for 4.5 ps, cooled it to 1400 K in 9 ps and then to 100 K, and relaxed it. r²SCAN in VASP at 420 eV (PAW, Γ point, dipole correction) then relaxed it for up to 12 steps, towards 0.12 eV/Å. Atoms tagged 0 stayed where the potentials put them, and those tagged 2 moved as one body. A threshold shift is the vacuum step of a blank, which is the same stack with a layer of HfO₂, less this stack's. The learned potential is poor for open 4f shells, so it melted Y in place of Gd, and only the DFT relaxation tells the two apart. There Gd is trivalent, with its 4f electrons held in the core, so their levels are left out of the gap. Our DFT code has no PAW file of Eu, Gd or Yb with 4f in the core, so VASP calculated these cells. The undoped ones are our DFT code's.", "check_against_measurements": "This method missed its check: for six elements, differences between mean shifts were 0.32 V off, where 0.25 was allowed and predicting no change gives 0.44. That supports a large change's direction, and not its size. The other quantities are unchecked. Measured with Gd alone, in other stacks: about −0.35 V from a cap of unknown dose, though +0.11 V without the gate's silicon overlayer (Caraveo-Frescas et al., Applied Physics Letters, 2012). No measured shift was compared for Ra.", "limits": "There is no silicon channel, gate metal or fixed charge, and the layer was put at the interface by hand. The potentials have no explicit long-range electrostatics. PET-MAD's energies favour large dipoles more than r²SCAN's do, so it probably exaggerates differences between layers. The slab's free faces can set its gap. The melt's height is fixed by an assumed volume for each oxide, which the added thickness mostly repeats.", "note": "This is one small glass. Its step scatters from glass to glass by 0.6 to 1.2 V, depending on the layer, so only the mean of many is a prediction. A state's shares are of its weight inside VASP's PAW spheres, and another division would give other shares.", "zero_of_the_shifts": "The blank only adds HfO₂ to HfO₂, which should shift nothing, yet its vacuum step lies 0.26 ± 0.05 V from that of the stack with no layer, for an unknown cause. So the zero of these shifts is unsure by about that much, and those from the blank were mostly more negative than the measured ones.", "threshold_shift_of_all_cells_V": {"mean": -0.665, "standard_error": 0.073, "cells": 128, "mean_from_the_stack_with_no_layer": -0.4}, "r2SCAN": {"vacuum_step_hafnia_less_silica_eV": -0.896, "slab_gap_eV": 3.84, "highest_filled_state_shares": {"Si": 0.0, "O": 0.93, "Hf": 0.01, "Gd": 0.0, "Ra": 0.05}, "lowest_empty_state_shares": {"Si": 0.0, "O": 0.16, "Hf": 0.79, "Gd": 0.05, "Ra": 0.0}, "threshold_shift_V": -1.196, "largest_force_left_eV_per_angstrom": 0.301, "dopants": {"Gd": {"effective_coordination_number": 5.6, "oxygen_bond_angstrom": 2.316, "share_of_its_oxygens_on_Si": 0.31, "share_of_its_oxygens_on_Hf": 0.72}, "Ra": {"effective_coordination_number": 5.39, "oxygen_bond_angstrom": 2.792, "share_of_its_oxygens_on_Si": 0.7, "share_of_its_oxygens_on_Hf": 0.5}}, "Si_O_Si_bridges": 41, "oxygens_on_one_Si": 13, "O_O_bonds": 0}, "structure_from_the_learned_potentials": {"cell_angstrom": [10.5, 10.5, 29.0], "elements": "Si O Si Si Si O O O O Si O O Si O O O O O Si O O Si O O Si Si O Si O Si O O O O Si O O Si O Si O O O Si Si O Si Si Si O Si O O O Si O O O O O O O O Si O O O O O Si O O O Hf Hf Hf Hf Hf Hf O Hf O Hf O O O O O Hf Hf O O O O Hf O O O Hf O O O O O Hf O O O O Hf Hf Hf Hf O O O O O O O O Hf O Hf O O O Hf O O O O Hf O O O O Hf O Hf O O Hf O O Gd Gd O O Gd O Ra O O Gd O Ra Gd O O Gd O O", "tags": "1111011000111011111000110010011000100100011110010011110001100100001101111212212111112121222112222111121212112122121122111121122111221122222212221111111111111111111", "positions_angstrom": [[8.709, 6.885, 11.797], [4.934, 1.666, 12.497], [3.813, 9.006, 11.27], [2.295, 7.354, 9.338], [8.864, 7.868, 6.173], [7.472, 1.155, 12.361], [1.444, 6.352, 10.31], [5.533, 2.681, 6.51], [7.373, 4.471, 5.87], [2.384, 2.802, 8.726], [0.367, 8.55, 15.006], [9.324, 3.782, 10.069], [5.739, 6.66, 10.736], [10.433, 10.126, 8.401], [10.366, 8.932, 17.822], [9.166, 1.308, 9.67], [8.754, 7.872, 10.489], [3.418, 1.79, 9.528], [7.882, 7.38, 9.177], [9.747, 3.645, 5.222], [7.304, 3.575, 8.315], [9.928, 2.061, 5.602], [3.511, 9.511, 12.726], [8.978, 7.672, 13.179], [4.35, 5.27, 8.63], [6.373, 3.944, 7.021], [2.576, 8.609, 10.302], [0.784, 9.171, 7.389], [3.167, 4.187, 8.511], [0.963, 5.866, 11.808], [10.27, 2.182, 12.023], [6.188, 0.344, 5.492], [8.029, 0.079, 7.337], [1.421, 7.861, 8.075], [10.11, 2.418, 10.45], [2.064, 2.247, 7.263], [4.922, 0.519, 7.844], [6.559, 4.702, 12.837], [10.311, 8.581, 6.252], [8.949, 4.845, 6.003], [3.718, 6.763, 8.71], [1.046, 6.921, 13.135], [6.359, 7.692, 9.646], [8.562, 4.42, 8.85], [4.766, 0.867, 9.431], [1.906, 10.106, 6.706], [2.13, 1.106, 6.129], [6.264, 1.978, 11.661], [5.07, 1.144, 6.344], [5.334, 5.141, 7.362], [3.667, 10.286, 16.777], [6.681, 3.575, 11.709], [6.027, 1.661, 10.054], [7.951, 5.798, 9.376], [7.746, 10.481, 5.731], [3.649, 1.097, 5.546], [9.071, 6.394, 5.498], [5.184, 5.291, 10.065], [4.648, 7.533, 11.56], [9.815, 1.931, 7.231], [0.899, 1.515, 5.131], [5.084, 5.153, 13.207], [9.45, 4.824, 7.56], [9.256, 0.728, 8.17], [8.181, 7.773, 7.658], [7.981, 8.925, 5.292], [2.012, 4.774, 12.313], [0.038, 6.481, 18.358], [8.751, 1.072, 5.014], [10.266, 7.306, 14.227], [4.674, 10.009, 10.323], [1.083, 2.709, 9.702], [4.461, 6.668, 15.81], [7.051, 9.257, 23.557], [1.68, 7.78, 18.173], [8.801, 6.672, 22.458], [5.299, 1.421, 22.455], [3.608, 5.598, 19.756], [5.299, 6.67, 22.459], [5.273, 6.569, 20.46], [8.927, 7.671, 18.715], [1.815, 6.568, 20.31], [5.691, 1.932, 16.548], [1.819, 1.237, 20.281], [1.798, 0.052, 23.926], [10.462, 1.006, 17.875], [0.054, 5.264, 21.978], [4.792, 3.82, 19.894], [0.05, 9.259, 23.558], [1.799, 6.671, 22.462], [0.047, 0.013, 21.973], [9.761, 6.125, 15.188], [5.71, 3.86, 16.264], [3.548, 0.008, 21.971], [0.05, 4.007, 23.559], [7.051, 2.534, 22.167], [1.798, 2.857, 23.983], [8.775, 9.373, 19.802], [7.048, 0.172, 19.782], [7.846, 4.125, 18.194], [8.803, 6.308, 20.236], [8.801, 8.108, 23.985], [7.045, 1.332, 18.052], [5.299, 0.049, 23.928], [5.436, 7.667, 17.604], [0.051, 7.79, 22.167], [7.648, 4.448, 13.974], [9.174, 0.243, 15.067], [8.798, 0.05, 23.932], [0.247, 10.282, 16.059], [8.801, 1.422, 22.457], [3.55, 9.257, 23.556], [0.128, 10.489, 19.654], [1.8, 8.111, 23.986], [6.048, 9.082, 19.107], [5.154, 5.699, 18.189], [7.052, 0.007, 21.972], [3.549, 7.783, 22.17], [3.236, 3.066, 17.614], [6.818, 1.581, 15.108], [1.635, 9.136, 19.68], [3.396, 2.417, 19.516], [0.049, 2.541, 22.164], [8.9, 2.45, 18.109], [1.194, 1.445, 15.374], [7.051, 7.784, 22.168], [8.797, 5.299, 23.929], [3.995, 4.887, 16.687], [5.226, 1.066, 20.343], [7.457, 7.067, 17.492], [5.3, 2.857, 23.982], [3.546, 5.256, 21.976], [0.415, 5.093, 19.843], [8.833, 1.425, 20.11], [7.047, 5.258, 21.974], [3.549, 2.534, 22.168], [5.298, 5.298, 23.932], [3.548, 4.006, 23.559], [8.801, 2.858, 23.985], [1.797, 1.423, 22.454], [0.004, 3.611, 18.589], [5.3, 8.108, 23.982], [7.05, 4.005, 23.557], [1.8, 5.3, 23.938], [3.801, 0.527, 18.248], [8.077, 4.998, 16.079], [1.171, 3.216, 16.572], [7.06, 6.231, 11.856], [2.173, 4.008, 20.03], [3.259, 6.062, 13.83], [2.282, 9.422, 16.766], [2.474, 2.065, 12.94], [3.689, 7.846, 18.672], [9.319, 3.124, 16.157], [6.704, 5.006, 19.783], [2.595, 4.516, 15.233], [5.922, 9.958, 13.846], [3.856, 9.603, 19.994], [2.488, 5.736, 17.896], [4.066, 0.965, 15.711], [8.742, 1.983, 13.955], [4.958, 9.299, 16.532], [9.825, 5.715, 11.715]]}, "structure_after_r2SCAN": {"cell_angstrom": [10.5, 10.5, 29.0], "elements": "Si O Si Si Si O O O O Si O O Si O O O O O Si O O Si O O Si Si O Si O Si O O O O Si O O Si O Si O O O Si Si O Si Si Si O Si O O O Si O O O O O O O O Si O O O O O Si O O O Hf Hf Hf Hf Hf Hf O Hf O Hf O O O O O Hf Hf O O O O Hf O O O Hf O O O O O Hf O O O O Hf Hf Hf Hf O O O O O O O O Hf O Hf O O O Hf O O O O Hf O O O O Hf O Hf O O Hf O O Gd Gd O O Gd O Ra O O Gd O Ra Gd O O Gd O O", "tags": "1111011000111011111000110010011000100100011110010011110001100100001101111212212111112121222112222111121212112122121122111121122111221122222212221111111111111111111", "positions_angstrom": [[8.682, 7.026, 11.761], [5.054, 1.623, 12.348], [3.837, 9.029, 11.249], [2.314, 7.398, 9.317], [8.864, 7.868, 6.173], [7.675, 1.399, 12.162], [1.375, 6.444, 10.225], [5.533, 2.681, 6.51], [7.373, 4.471, 5.87], [2.384, 2.802, 8.726], [0.38, 9.065, 14.702], [9.307, 3.821, 10.076], [5.741, 6.689, 10.635], [10.433, 10.126, 8.401], [10.431, 9.588, 17.46], [9.188, 1.337, 9.657], [8.726, 7.976, 10.428], [3.417, 1.8, 9.536], [7.864, 7.412, 9.156], [9.747, 3.645, 5.222], [7.304, 3.575, 8.315], [9.928, 2.061, 5.602], [3.561, 9.246, 12.792], [8.906, 7.902, 13.099], [4.35, 5.27, 8.63], [6.373, 3.944, 7.021], [2.608, 8.685, 10.247], [0.784, 9.171, 7.389], [3.167, 4.187, 8.511], [0.933, 6.077, 11.758], [10.395, 2.309, 11.972], [6.188, 0.344, 5.492], [8.029, 0.079, 7.337], [1.421, 7.861, 8.075], [10.128, 2.466, 10.417], [2.064, 2.247, 7.263], [4.922, 0.519, 7.844], [6.534, 4.883, 12.751], [10.311, 8.581, 6.252], [8.949, 4.845, 6.003], [3.718, 6.763, 8.71], [1.008, 7.32, 12.888], [6.323, 7.726, 9.537], [8.548, 4.445, 8.852], [4.789, 0.909, 9.432], [1.906, 10.106, 6.706], [2.13, 1.106, 6.129], [6.355, 2.091, 11.55], [5.07, 1.144, 6.344], [5.334, 5.141, 7.362], [3.67, 10.989, 16.415], [6.622, 3.72, 11.66], [6.064, 1.752, 9.945], [7.939, 5.83, 9.363], [7.746, 10.481, 5.731], [3.649, 1.097, 5.546], [9.071, 6.394, 5.498], [5.207, 5.287, 10.032], [4.623, 7.527, 11.424], [9.815, 1.931, 7.231], [0.899, 1.515, 5.131], [5.086, 5.384, 13.138], [9.45, 4.824, 7.56], [9.256, 0.728, 8.17], [8.181, 7.773, 7.658], [7.981, 8.925, 5.292], [2.036, 5.085, 12.302], [0.084, 7.197, 18.036], [8.751, 1.072, 5.014], [10.332, 7.728, 14.044], [4.706, 10.079, 10.375], [1.072, 2.766, 9.649], [4.638, 7.317, 15.468], [7.109, 10.077, 23.156], [1.727, 8.469, 17.846], [8.859, 7.493, 22.057], [5.357, 2.242, 22.054], [3.67, 6.355, 19.384], [5.357, 7.491, 22.058], [5.3, 7.408, 20.068], [8.978, 8.412, 18.349], [1.877, 7.341, 19.921], [5.722, 2.495, 16.192], [1.866, 2.023, 19.912], [1.856, 0.872, 23.526], [10.521, 1.666, 17.56], [0.112, 6.085, 21.578], [4.832, 4.588, 19.53], [0.108, 10.08, 23.157], [1.857, 7.492, 22.062], [0.104, 0.834, 21.573], [9.984, 6.53, 15.063], [5.773, 4.434, 16.032], [3.606, 0.829, 21.57], [0.108, 4.828, 23.159], [7.109, 3.354, 21.767], [1.855, 3.678, 23.582], [8.849, 10.146, 19.397], [7.118, 0.908, 19.401], [7.977, 4.797, 17.924], [8.827, 7.131, 19.89], [8.859, 8.929, 23.584], [7.144, 2.006, 17.674], [5.357, 0.87, 23.527], [5.478, 8.366, 17.23], [0.109, 8.61, 21.767], [7.742, 4.808, 13.778], [9.016, 0.587, 14.957], [8.856, 0.871, 23.531], [0.217, 10.829, 15.762], [8.859, 2.242, 22.056], [3.608, 10.078, 23.155], [0.22, 11.223, 19.338], [1.858, 8.932, 23.585], [6.128, 9.837, 18.705], [5.204, 6.422, 17.834], [7.11, 0.828, 21.571], [3.607, 8.604, 21.769], [3.239, 3.79, 17.286], [6.81, 2.128, 14.761], [1.7, 9.891, 19.306], [3.457, 3.168, 19.158], [0.107, 3.362, 21.764], [8.994, 3.11, 17.809], [0.923, 2.062, 14.965], [7.109, 8.604, 21.768], [8.855, 6.12, 23.528], [4.076, 5.523, 16.361], [5.305, 1.852, 19.954], [7.502, 7.778, 17.151], [5.358, 3.678, 23.581], [3.604, 6.077, 21.575], [0.514, 5.804, 19.458], [8.886, 2.188, 19.788], [7.105, 6.078, 21.573], [3.607, 3.355, 21.767], [5.356, 6.119, 23.531], [3.606, 4.826, 23.158], [8.859, 3.679, 23.584], [1.855, 2.244, 22.053], [0.1, 4.326, 18.207], [5.358, 8.929, 23.582], [7.108, 4.826, 23.156], [1.858, 6.121, 23.538], [3.85, 1.236, 17.886], [8.104, 5.59, 15.828], [1.164, 3.961, 16.131], [7.047, 6.377, 11.757], [2.247, 4.774, 19.689], [3.407, 6.822, 13.511], [2.302, 10.103, 16.412], [2.644, 2.47, 12.8], [3.742, 8.566, 18.254], [9.305, 3.688, 15.878], [6.767, 5.781, 19.402], [2.666, 5.261, 14.976], [6.324, 10.17, 13.714], [3.956, 10.312, 19.632], [2.558, 6.459, 17.553], [3.97, 1.699, 15.369], [8.904, 2.419, 13.794], [4.996, 10.037, 16.178], [9.794, 5.858, 11.708]]}, "run_times": ["melt and quench of 2 cells with the learned potential PET-MAD, 64 runs (163 atoms): 2,218 to 5,334 s each on 4 vCPUs (AMD EPYC, Intel Xeon).", "r²SCAN relaxation in VASP, 128 runs (163 atoms): 1,166 to 4,806 s each on 16 vCPUs (AMD EPYC, Intel Xeon).", "HSE06 single point in VASP, 4 runs (163 atoms): 1,309 to 2,585 s each on 16 vCPUs (AMD EPYC, Intel Xeon)."]}